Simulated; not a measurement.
{"formula": "ErAu", "space_group": "Pm-3m", "property": "relaxed structure and ground state", "method": {"name": "PBE", "program": "our DFT code", "in_general": "The crystal is relaxed with density functional theory in our DFT code, a plane-wave PAW code, using PBE, a GGA functional, with spin. DFT starts from a learned potential's guess (PET-MAD or PET-OMat) where that lies near the starting structure, and from the starting structure too where the guess goes far. A few collinear magnetic orders are tried wherever a moment survives, and the relaxation keeps the starting symmetry unless such an order lowers it. All this is at 0 K, for perfectly ordered crystals, without zero-point energy, spin–orbit coupling, a Hubbard U or long-range dispersion forces.", "caveats": ["Holding 4f in the core can leave false steps in formation energy against La and Lu, which keep it in the valence. We haven't measured them in PBE. A frozen 4f shell overstates the lanthanides' contraction. In our r²SCAN tests against measured cells, insulators' volumes were typically 2% too large with Pr or Nd and 1 to 2% too small with Dy to Tm, against 0.5% too large with Y, La or Lu.", "Our PAW files hold the 4f electrons of Er in the core, as those of a trivalent ion, so its 4f moments and levels are left out unless a method treats that shell by name."]}, "notes": ["Er is calculated as trivalent, with its 4f electrons held in the core, so their moment and levels are left out. Its PAW file is pslibrary's, regenerated by Quantum ESPRESSO 7.5's atomic code with an added f projector that was set by agreement with VASP.", "Holding 4f in the core can leave false steps in formation energy against La and Lu, which keep it in the valence. We haven't measured them in PBE. A frozen 4f shell overstates the lanthanides' contraction. In our r²SCAN tests against measured cells, insulators' volumes were typically 2% too large with Pr or Nd and 1 to 2% too small with Dy to Tm, against 0.5% too large with Y, La or Lu."], "values": {"volume_Å3_per_atom": 22.71, "density_g_per_cm3": 13.32, "formation_energy_eV_per_atom": -0.891, "band_gap_eV": 0.0, "magnetic_order_without_4f_moments": "none"}, "structure": {"cell": {"a": 3.568}, "sites": [["Er", "1a", 0, 0, 0], ["Au", "1b", 0.5, 0.5, 0.5]], "relaxed_in": "PBE", "starting_structure": "a measured one from the Crystallography Open Database", "before_relaxation": {"space_group": "Pm-3m", "cell": {"a": 3.535}, "sites": [["Er", "1a", 0, 0, 0], ["Au", "1b", 0.5, 0.5, 0.5]]}}, "measured": ["Measured at an unlisted temperature: a = 3.535 Å (McMasters et al., Journal of the Less Common Metals, 1971; COD 1510124). The relaxed volume is 2.8% larger."], "notes_on_the_results": {"notes": ["Relaxed ErAu: space group Pm-3m, 2 atoms in the primitive cell, 22.71 Å³ per atom, 13.32 g/cm³", "Neighbours: Er has 8 Au at 3.09 Å and 6 Er at 3.57 Å. Au has 8 Er at 3.09 Å and 6 Au at 3.57 Å.", "Formation energy: −0.891 eV per atom, from hcp Er (space group P6_3/mmc) and fcc Au (space group Fm-3m).", "Magnetism: no moments. No lower state came from starting with parallel spins. Er's 4f moment is left out, since its 4f electrons are held in the core.", "Band gap (PBE): none, so it is a metal. The density of states at the Fermi level, averaged over about 0.1 eV, is 0.48 per eV per atom."]}, "run_times": {"this_calculation": ["Our DFT code, PBE single point, 4 runs (2 atoms): from 1 s (256 k-points, spin-polarised) to 2 s (1,372 k-points, spin-polarised, light settings) on 4 vCPUs (AMD EPYC), summing to 6 s.", "Our DFT code, PBE relaxation, 2 runs (2 atoms): 6 s (2,048 k-points, 5 steps) and 8 s (4,394 k-points, 4 steps) on 4 vCPUs (AMD EPYC).", "Our DFT code, PBE single point with band energies (2 atoms, 11×11×11 k-mesh, bands at 176 k-points): 3 s on 4 vCPUs (AMD EPYC).", "Together these used 92 vCPU-seconds."]}}